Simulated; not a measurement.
{"formula": "Ca2MgSn5", "space_group": "Pbam", "property": "orbital make-up of the electronic states", "method": {"name": "r²SCAN, with Löwdin's projections of the states", "program": "our DFT code", "known_error": "In our tests on 61 crystals, our DFT code and VASP agreed within 0.05 eV on a centre and 1 point on a share nine times in ten, but another choice of orbitals often changes a share by 10 to 60% of itself, and typically moves a centre by 0.1 eV, or by 0.3 for an early metal's d and 0.7 for a metal's p."}, "notes": ["Our DFT code projects the states on free atoms' orbitals, made orthogonal by Löwdin's method, and our own script averages over energy, so counts and shares are approximate.", "A shell's centre is the mean energy of the middle 80% of its filled states, over all its element's atoms, and its marks are the means around their 10% and 90% points. Its count includes its share of the bonds, so a formally empty shell has one too.", "Energies are from the Fermi level, and states are counted down to −17 eV. A shell may have gaps between its marks, so its centre is a mean and needn't be a level. Weight in a distant band can pull a mark far out, and the centre too.", "Densities of states are of both spins, and are converged to about 5%, except beside narrow peaks and in dips. Those at the Fermi level are averaged over about 0.1 eV, so beside a steep edge they take in its tail.", "The rest of the states lies in shells that aren't named, such as most elements' outer s, or in no orbital, as between the atoms. Most metals' empty p shells aren't projected on, so their neighbours' counts and shares take in part of that weight.", "The empty d shell of Ca is projected on for the shares, and not for the counts.", "The d shell of Ca is wide enough to take in part of the neighbours' states, so its weight at the Fermi level can be too high.", "These states are calculated without spin–orbit coupling, which would split Sn 5p.", "The remaining notes are on the crystal's structure and ground state.", "r²SCAN puts grey tin, the reference for Sn, about 0.1 eV per atom too far below white tin, the metal (against the real difference in Mehl et al., arXiv:2010.07168). So a metal's formation energy can be about 0.1 eV too high for each Sn atom, as our fit to measured intermetallics also finds, with a wide scatter. That changes its energy above the hull only where elemental Sn is a competing phase."], "values": {"filled_shells": {"Sn 5s": {"electrons_per_atom": 1.7, "centre_eV": -6.93, "lower_mark_eV": -9.4, "upper_mark_eV": -2.3}, "Sn 5p": {"electrons_per_atom": 3.0, "centre_eV": -2.57, "lower_mark_eV": -6.6, "upper_mark_eV": -0.5}}, "states_at_the_fermi_level_per_eV_per_atom": 0.42, "mean_states_per_eV_per_atom_in_ranges_from_the_fermi_level": {"−1.5 to 0 eV": 0.46, "−0.3 to 0 eV": 0.48, "0 to 0.3 eV": 0.4, "0 to 1.5 eV": 0.44}, "shares_at_the_fermi_level_percent": {"Sn 5p": 63, "Ca 3d": 17, "Sn 5s": 11, "the rest": 9}, "states_at_the_fermi_level_per_eV_per_atom_of_its_element": {"Ca 3d": 0.29, "Sn 5s": 0.073, "Sn 5p": 0.42}}, "structure": {"cell": {"a": 6.559, "b": 13.16, "c": 4.821}, "sites": [["Ca", "4g", 0.2218, 0.3676, 0], ["Mg", "2b", 0, 0, 0.5], ["Sn", "2d", 0, 0.5, 0.5], ["Sn", "4g", 0.2228, 0.1171, 0], ["Sn", "4h", 0.0148, 0.757, 0.5]], "relaxed_in": "r²SCAN", "starting_structure": "a calculated one from the Alexandria database"}, "ground_state": {"method": "r²SCAN", "program": "our DFT code", "energy_above_hull_meV_per_atom": 80, "magnetic_order": "none"}, "notes_on_the_results": {"notes": ["Within 1.5 eV of the Fermi level the density of states, per eV and atom and averaged over about 0.1 eV, is highest (0.55) at +1.25 eV. Within 1.5 eV of the Fermi level it is lowest (0.36) at +0.05 eV."]}, "run_times": {"this_property": ["Our DFT code, r²SCAN single point with density of states, 2 runs (16 atoms, 144 k-points, 700-point k-mesh for the density of states): 43 to 46 s each on 16 vCPUs (AMD EPYC).", "Of these, the runs added for the analysis of the shells (methods run: r²SCAN) used 12 vCPU-minutes.", "Of these, the runs added for the analysis of the Fermi level (methods run: r²SCAN) used 11 vCPU-minutes.", "A calculation may also rest on runs that weren't added for it."]}}